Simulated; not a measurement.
{"formula": "CaOs2O6", "space_group": "P-31m", "property": "magnetocrystalline anisotropy and orbital moments", "method": {"name": "r²SCAN with spin–orbit coupling", "program": "dft", "known_error": "On insulators with first-row d³ or high-spin d⁵ ions in our tests, it missed the measured anisotropy by up to 0.35 meV per magnetic atom."}, "notes": ["With 4d and 5d ions we have set three insulators against measurements, whose sizes are uncertain by a factor of two or three. For SrRu₂O₆ and NaOsO₃ r²SCAN gave the measured easy axis, but a smaller size, by up to about five times, or fifteen with canting left out. For (NH₄)₂ReF₆, with rubidium standing in for its ammonium, it gave about twice the size that a powder's susceptibility suggests, and the other sign.", "The finest k-mesh has 196 points, with a smearing of 0.05 eV.", "The anisotropy is for 0 K, and includes the dipolar energy.", "The remaining notes are on the crystal's structure and ground state.", "With spin–orbit coupling a gap in r²SCAN is usually too narrow, so it needn't be nearer the real one than the gap without.", "The magnetic orders were compared without spin–orbit coupling, which is strong on Os, and can change which is lowest.", "r²SCAN can choose the wrong magnetic order, or give one to a crystal that really has none."], "caution": "The crystal's structure or ground state is in some doubt; see the notes after the results.", "values": {"anisotropy_constant_MJ_per_m3": 43.2, "anisotropy_energy_meV_per_magnetic_atom": 16, "easy_axis": "c", "direction_is_clear_of_the_known_error": true}, "structure": {"cell": {"a": 5.237, "c": 4.88}, "sites": [["Ca", "1a", 0, 0, 0], ["Os", "2d", "1/3", "2/3", 0.5], ["O", "6k", 0.3692, 0, 0.2872]], "relaxed_in": "r²SCAN", "starting_structure": "a calculated one from the Open Quantum Materials Database"}, "ground_state": {"method": "r²SCAN", "program": "dft", "energy_above_hull_meV_per_atom": 6, "magnetic_order": "antiferromagnetic"}, "notes_on_the_results": {"notes": ["In the calculated order, spins are opposed in all of the Os–Os pairs at 3.02 Å. The real crystal's pattern can be another.", "The anisotropy is from self-consistent runs with spin–orbit coupling, since second variation fails for it. In r²SCAN, without the coupling, the spin moments within atomic spheres are Os ±1.22 μB. Without spin–orbit coupling, and on a rough k-mesh, the gap is about 1.2 eV. With the coupling, the narrowest in the self-consistent runs is 0.97 eV.", "The easy axis is c. Spins at right angles to it, along [1 −1 0], cost 15.62 meV per magnetic atom more, so K = 43.18 MJ/m³.", "No orbital moments are given, since they come from second variation, which fails for this crystal.", "The remaining notes are on the crystal's structure and ground state.", "Without a U, the gap in r²SCAN of a compound with moments on an open d shell can be several times too narrow."]}, "run_times": {"this_property": ["r²SCAN single point with force-theorem magnetic anisotropy, stopped by an error (18 atoms, 48 k-points, spin-polarised): 17 s on 16 vCPUs (Intel Xeon).", "r²SCAN single point (18 atoms, 48 k-points, spin-polarised): 22 s on 4 vCPUs (Intel Xeon).", "pymatgen, Ewald sums of magnetic dipoles: 1 s on 4 vCPUs (AMD EPYC).", "r²SCAN+SOC single point, 4 runs (18 atoms): from 30 s (48 k-points) to 3.4 min (196 k-points) on 16 vCPUs (Intel Xeon), summing to 6.9 min.", "Together these used 1.9 vCPU-hours."]}}